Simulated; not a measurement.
{"formula": "RbK3Pd2P2", "space_group": "Pm", "property": "magnetic ground state among collinear orders", "method": {"name": "r²SCAN+rVV10", "program": "dft", "known_error": "On metals with no moment on V to Ni or in an f shell in our tests, it told rightly whether a magnet has a net moment or is an antiferromagnet in 4 of 7, gave moments to 7 of 18 that have no magnetic order, and made weak magnets' moments several times too large. Its competing phases and elements may have used any of our builds. Put on one zero, their energies agreed within 0.13 meV per atom in nine of ten, but about one magnetic run in fifty ended in another state."}, "notes": ["The moments are spins alone, and a site's is that within a sphere whose radius is about 0.4 of its atom's shortest bond.", "A label such as P1 counts that element's sites, in the structure's order.", "r²SCAN+rVV10 can give a metal moments that are too large, or that the real one lacks, and can choose the wrong order."], "caution": "Some of these results are doubtful; see the notes after them.", "values": {"magnetic_order": "ferromagnetic", "kind_of_order_is_decided_in_this_method": false, "net_moment_μB_per_formula_unit": 1.04, "magnetisation_T": 0.057, "site_moments_μB": {"Pd": 0.15, "P1": 0.15, "P2": 0.12}, "spin_polarisation_at_fermi_level_percent": -40, "list_of_orders": [{"order": "parallel spins", "energy_meV_per_magnetic_atom": 0}, {"order": "spins opposed in all of the Pd–Pd pairs at 2.83 Å, none at 2.86 Å and none of the P1–Pd pairs at 5.50 Å", "energy_meV_per_magnetic_atom": 10.7}, {"order": "spins opposed in all of the Pd–Pd pairs at 2.83 Å, none at 2.86 Å and all of the P1–Pd pairs at 5.50 Å (0.1 μB on Pd)", "energy_meV_per_magnetic_atom": 12.7}]}, "structure": {"cell": {"a": 6.131, "b": 5.691, "c": 6.268, "beta": 104.37}, "sites": [["Rb", "1a", 0, 0, 0], ["K", "1a", 0.3486, 0, 0.666], ["K", "1b", 0.0627, 0.5, 0.3633], ["K", "1b", 0.7201, 0.5, 0.6986], ["Pd", "2c", 0.5313, 0.2515, 0.1894], ["P", "1a", 0.7717, 0, 0.4324], ["P", "1b", 0.2995, 0.5, 0.9337]], "relaxed_in": "r²SCAN+rVV10", "starting_structure": "a calculated one from the Open Quantum Materials Database"}, "ground_state": {"method": "r²SCAN+rVV10", "program": "dft", "energy_above_hull_meV_per_atom": 4}, "notes_on_the_results": {"notes": ["By their coarse meshes of k-points, the list's energies can be several meV off.", "The polarisation is averaged over about 0.1 eV, and is negative since it favours the minority spin.", "The magnetic order is undecided, since a rougher run with opposed spins, which are slight within the atomic spheres, ended near or below parallel spins and wasn't followed up. The values are for the lowest of the other states.", "No state is clearly lower than this one, of those found from 17 collinear starts. The list's distances and energies, per Pd, are from rougher runs with fewer k-points, on the structure relaxed from parallel spins. With the two compared states relaxed and with the full k-points, the best other state of short period (spins opposed in all of the Pd–Pd pairs at 2.83 Å, none at 2.86 Å and all of P1–Pd at 5.50 Å) lies 11.9 meV per Pd higher. Most of the moment lies outside the spheres of the atoms that count as magnetic, so these energies aren't couplings between those atoms' spins. An order that turns over less often, as with two layers up and two down, or unevenly, as with one spin in four, lies closer to parallel spins, at +10.2 meV per Pd with the full k-points, but isn't counted as the best other state. The list leaves out further states, from +19.3 up. One rougher run, whose opposed spins are slight within the atomic spheres, ended 2.3 meV per Pd above parallel spins, and isn't counted among the other states. So parallel spins may lead by less or not at all."]}}